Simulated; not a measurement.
{"formula": "ZrFeZn4", "space_group": "F-43m", "property": "relaxed structure and formation energy", "method": {"name": "r²SCAN", "program": "dft", "known_error": "On magnetic metals in our tests, it missed measured formation enthalpies by 0.08 eV per atom and volumes by 2% on average. Its competing phases and elements may have used any of our builds. Put on one zero, their energies agreed within 0.13 meV per atom in nine of ten, but about one magnetic run in fifty ended in another state."}, "notes": ["A learned potential took the relaxation's first steps, and DFT finished it. No distortion of lower symmetry was looked for, except any that an order of spins or orbitals brings, so the crystal may be unstable against one.", "The hull is built from a list of measured and predicted phases of these elements, in the same method. Most of those were relaxed by a learned potential and then loosely by DFT, which in a few left the potential's cell as it was.", "In our tests the cohesive energies of 22 transition metals missed by 0.4 eV per atom on average, and a compound carries its elements' errors in proportion.", "The states at the Fermi level are averaged over about 0.1 eV.", "The formation energy is relative to ω-Zr (lower in r²SCAN than its usual form), ferromagnetic bcc Fe and hcp Zn.", "Our list of phases has no other structure of this formula, so none was compared.", "r²SCAN puts the magnetic metals Cr, Fe and Co too low in energy beside many of their compounds, so one that has been made can seem unstable, most of all where that element is among its competing phases. In our tests, the formation energies of CoSb, Co₂P, Zr₂Co, HfCo₂, FeGe, FeSi and Cr₃Si lay about 0.1 to 0.2 eV per atom above measured ones, but those of Pt's alloys with Cr or Fe (CrPt₃, FePt, FePt₃ and Fe₃Pt) lay about as far below.", "r²SCAN can give a metal moments that are too large, or that the real one lacks, and can choose the wrong order."], "caution": "Some of these results are doubtful; see the notes after them.", "values": {"formation_energy_eV_per_atom": -0.123, "energy_above_hull_meV_per_atom": 114, "cohesive_energy_eV_per_atom": 2.83, "band_gap_eV": 0.0, "states_at_fermi_level_per_eV_per_atom": 0.38, "unenhanced_sommerfeld_coefficient_mJ_per_K2_per_mol_of_atoms": 0.9, "density_g_per_cm3": 7.68, "volume_Å3_per_atom": 14.71, "magnetic_order": "antiferromagnetic", "kind_of_order_is_decided_in_this_method": true, "net_moment_μB_per_formula_unit": 0.0, "dimensions_of_bonding": 3, "is_polar": false, "nearest_neighbours_Å": {"Zn–Zn": 2.49, "Fe–Zn": 2.93, "Zr–Zn": 2.93}, "neighbours": {"Zr": "12 Zn at 2.93 Å and 4 Fe at 3.06 Å", "Fe": "12 Zn at 2.93 Å and 4 Zr at 3.06 Å", "Zn": "6 Zn (3 at 2.49 and 3 at 2.51 Å), 3 Fe at 2.93 Å and 3 Zr at 2.93 Å [icosahedron]"}, "lowest_mixture_of_other_formulas": [{"formula": "ZrZn4", "space_group": "Fm-3m", "share_of_atoms": 0.833, "formation_energy_eV_per_atom": -0.284, "structure_is_by_analogy": true}, {"formula": "Fe", "share_of_atoms": 0.167}], "energy_above_that_mixture_meV_per_atom": 114}, "structure": {"cell": {"a": 7.068}, "sites": [["Zr", "4a", 0, 0, 0], ["Fe", "4c", 0.25, 0.25, 0.25], ["Zn", "16e", 0.6245, 0.6245, 0.6245]], "relaxed_in": "r²SCAN", "before_relaxation": {"source": "a calculated one from the Alexandria database", "space_group": "F-43m", "cell": {"a": 7.054}, "sites": [["Zr", "4a", 0, 0, 0], ["Fe", "4c", 0.25, 0.25, 0.25], ["Zn", "16e", 0.6243, 0.6243, 0.6243]]}}, "notes_on_the_results": {"notes": ["In its magnetic order, a distortion strains the crystal by up to 0.5%, which is averaged out in the structure that is given."]}, "run_times": {"relaxation_and_ground_state": ["The learned potential PET-OMat, first guess at the structure, which DFT may not use (6 atoms): 7 s on 4 vCPUs (AMD EPYC).", "r²SCAN single point, 2 runs (6 atoms, spin-polarised): 13 s (5×5×5 k-mesh) and 19 s (8×8×8 k-mesh, light settings) on 4 vCPUs (Intel Xeon).", "r²SCAN relaxation (6 atoms, 432 k-points, spin-polarised, 4 steps): 13 s on 4 vCPUs (Intel Xeon).", "r²SCAN relaxation (12 atoms, 256 k-points, spin-polarised, 4 steps): 22 s on 16 vCPUs (Intel Xeon).", "r²SCAN single point, 7 runs: from 9 s (6 atoms, 8×8×8 k-mesh, light settings) to 29 s (12 atoms, 256 k-points, spin-polarised, light settings) on 4 vCPUs, summing to 2.2 min.", "r²SCAN single point, 2 runs (spin-polarised): 13 s (12 atoms, 500 k-points) and 23 s (24 atoms, 128 k-points, light settings) on 16 vCPUs (Intel Xeon).", "r²SCAN single point with band energies (12 atoms, 500 k-points, bands at 150 k-points, spin-polarised): 44 s on 16 vCPUs (Intel Xeon).", "Together these used 40 vCPU-minutes."]}}